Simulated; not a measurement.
{"formula": "InSe", "space_group": "P6_3/mmc", "property": "point defect", "of": {"defect": "I on Se's site"}, "method": {"name": "HSE06 supercell at one k-point, with the atoms held where r²SCAN+rVV10 left them after a search in PBEsol, and corrected for its size", "program": "VASP 6.6.1, with our DFT code for the band gap and the permittivities, and pydefect 0.10.1 for the correction", "known_error": "Twenty donors' levels were 0.13 eV from measured ones on average, but the eight deeper than 0.1 eV were 0.3 off and the worst 1.2."}, "notes": ["Charges from +1 to −1 were calculated, in a supercell of 56 atoms whose images lie 10.6 Å apart. There, at one mean-value k-point, away from Γ, VASP relaxed ten defect structures with PBEsol, and then, with r²SCAN+rVV10, the best at each charge that the defect held. A relaxation stops, often at its first step in the second functional, once it is predicted to gain under 4 meV more in the first or 8 meV in the second, and that gain is counted. One that runs out of steps may have up to 50 meV left. The size correction (after Kumagai and Oba) uses a static permittivity of 7.4 to 10.5 by axis.", "A DX centre isn't ruled out, since the search has missed that deep state of charge −1 in other such donors. Only the nearest neighbours are listed, so longer bonds may be left out.", "A shallow level's depth isn't the hybrid's own, since the model takes its mass and permittivity from the study in r²SCAN."], "caution": "The crystal's structure or ground state is in some doubt; see the notes after the results.", "values": {"host_band_gap_eV": 1.2, "stable_charges": [1, 0], "transition_levels": [{"charges": "+1/0", "above_valence_band_eV": 1.18, "below_conduction_band_eV": 0.02, "kind": "shallow donor"}]}, "structure": {"cell": {"a": 4.017, "c": 16.931}, "sites": [["In", "4f", "1/3", "2/3", 0.1677], ["Se", "4f", "1/3", "2/3", 0.5928]], "relaxed_in": "r²SCAN+rVV10", "starting_structure": "a calculated one from the Materials Project"}, "ground_state": {"method": "r²SCAN+rVV10", "program": "our DFT code", "energy_above_hull_meV_per_atom": 0, "magnetic_order": "none"}, "notes_on_the_results": {"notes": ["VASP then ran HSE06 on three of the defect's structures and on the perfect cell, with the atoms held. Those are the states that were stable in r²SCAN or might become so, and the hybrid hasn't tested any other charge. The valence-band top is the perfect cell's highest level, moved by r²SCAN's step from its k-point to the true top, and the gap of 1.2 eV is HSE06's by our DFT code.", "As the Fermi level rises through the gap, the defect's charge goes from +1 to 0. (+1/0) is shallow: no deeper state of its electron was found, and a hydrogen-like model with a calculated band mass of 0.13 free-electron masses binds it by roughly 0.021 eV. No negative state was found to be stable in the gap (though the crossing (+1/−1) lies only 0.21 eV inside the conduction band).", "Counting from the valence-band top, the study from r²SCAN+rVV10's energies, in the same gap, has (+1/0) shallow, about 0.021 eV from the conduction-band bottom by a hydrogen-like model.", "At a charge of +1, it has 3 In at 2.95 Å, where Se had 3 In at 2.64 Å.", "The remaining notes are on the crystal's structure and ground state.", "At its size, the gap in r²SCAN+rVV10 is typically 20 to 40% too narrow, by our tests, and can be under half the real one."]}, "run_times": {"this_property": ["Our DFT code, r²SCAN single point, 2 runs (8 atoms): 5 s (72 k-points) and 9 s (243 k-points) on 4 vCPUs (Intel Xeon 6975P-C).", "Our DFT code, r²SCAN single point with band energies, 3 runs (8 atoms): from 6 s (98 k-points, bands at 4 k-points) to 9 s (128 k-points, bands at 78 k-points) on 4 vCPUs, summing to 23 s.", "Our DFT code, HSE06 single point (8 atoms, 98 k-points): 26 s on 16 vCPUs (AMD EPYC).", "Our DFT code, r²SCAN DFPT Γ-point phonons, permittivity and Born charges with their ground state (8 atoms, 128 k-points, 128-point k-mesh for the density and further k-points of its own for the field's response): 24 s on 16 vCPUs (AMD EPYC).", "pydefect, finite-size charge corrections, 11 runs: 2 to 3 s each on 4 vCPUs (AMD EPYC), summing to 25 s.", "Its runs, timed or not, include those on the perfect crystal, and the semilocal search for the defect's structures."]}}